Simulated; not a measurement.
{"material": "amorphous Ti₀.₉Tb₀.₁O₁.₉₅ on 4H-SiC", "family": "amorphous insulators on GaN and silicon carbide", "design": {"channel": "4H-SiC", "host": "Ti", "guest": "Tb", "share": 0.1, "nitrogen": 0}, "what": "one periodic stack of amorphous Ti₀.₉Tb₀.₁O₁.₉₅ and 4H-SiC(0001), with two interfaces", "formula": "Tb4Ti31C120H24O80Si120", "method": "Quenched from the melt with the learned potential PET-MAD, and partly relaxed in r²SCAN (our DFT code) with the channel's inner planes held. The barriers use this stack's line-up, HSE06 edges for the channel, and dielectric-dependent PBE0 edges for the vibrating glass. The channel is two mirrored halves, whose backs are capped with hydrogen and face each other across a gap.", "check_against_measurements": {"summary": "Barriers for holes were compared with 18 photoemission values from three groups, mostly of simple oxides on GaN. A change of insulator within one group's values was 0.63 eV off, against 1.03 eV for predicting no change, but among the metal oxides alone it was hardly better than predicting no change. Barriers for electrons failed the same check (1.6 eV off, no better than no change), and oxynitrides, the interface's own dipole and the other properties are unchecked.", "properties": {"barrier for holes": {"bar": "missed, with an error in a change of 0.63 eV, where 0.5 was allowed and predicting no change gives 1.03", "least_change_taken_as_resolved": "0.65 eV"}}, "failed": {"barrier for electrons": "an error in a change of 1.63 eV, against a bar of 0.50 and 1.60 for predicting no change"}}, "known_limit": "Against 12 measured cases on GaN and SiC, ten of this method's conduction edges were within about 0.8 eV, as often high as low. MgO's was about 3 eV too low, and that of an oxide of Al and Ti 1.5 eV too high. So a change in the barrier for electrons between insulators was no better than predicting none. Where our DFT code holds a lanthanide's 4f shell in the core, it uses pslibrary's PAW files with an added f projector. That projector was set by agreement with VASP, so a repeat in VASP isn't wholly independent.", "caveats": ["The learned potential treated Tb as Y. DFT has Tb with its 4f shell in the core, so the edges leave out any 4f levels.", "By our own rule, a cell is partly crystallised if its cations' strongest Bragg peak is over half a perfect crystal's. Glassy ones have 0.15 to 0.4 of it, and some lie between.", "The hybrid's gaps of these glasses can miss those of real films by about 2 eV either way. Silica's is 9.9 eV against a measured 8.9 (Afanas'ev and Stesmans, 2000), and MgO's barriers on GaN are 2.3 eV for holes and 0.1 for electrons, against a measured 1.2 and 2.8 (Supardan and colleagues, 2019)."], "quench_ps": 13.8, "partly_crystallised": false, "strongest_bragg_peak_of_the_cations": 0.253, "barriers_ev": {"electrons": -0.599, "holes": 2.167}, "r2scan_gap_at_one_k_point_ev": 1.703, "largest_force_left_ev_angstrom": 0.082, "structure_from_learned_potential": {"lattice_angstrom": [[9.228, 5.328, 0.0], [-9.228, 5.328, 0.0], [0.0, 0.0, 45.945]], "sites_fractional": [["Si", 1.0, 0.5017, 0.597], ["Si", 0.1634, 0.8295, 0.5981], ["Si", 0.9986, 0.002, 0.5966], ["Si", 0.1653, 0.3361, 0.5959], ["Si", 0.3313, 0.6655, 0.5954], ["Si", 0.3297, 0.1684, 0.5974], ["Si", 0.4968, 0.5011, 0.5969], ["Si", 0.6619, 0.8306, 0.596], ["Si", 0.5002, 0.9962, 0.5963], ["Si", 0.663, 0.3289, 0.5965], ["Si", 0.8268, 0.6661, 0.5976], ["Si", 0.8344, 0.1717, 0.5969], ["C", 0.1652, 0.6667, 0.5825], ["C", 0.3314, 0.9998, 0.5847], ["C", 0.1647, 0.1678, 0.5827], ["C", 0.3319, 0.4999, 0.582], ["C", 0.4973, 0.8307, 0.5816], ["C", 0.4977, 0.3334, 0.5835], ["C", 0.6637, 0.6659, 0.5823], ["C", 0.8305, 0.0006, 0.5837], ["C", 0.6652, 0.1646, 0.5825], ["C", 0.8309, 0.4999, 0.5841], ["C", 0.9976, 0.8327, 0.5841], ["C", 0.9993, 0.3357, 0.5823], ["Si", 0.1663, 0.6666, 0.5417], ["Si", 0.3328, 0.9999, 0.5425], ["Si", 0.1664, 0.1669, 0.5418], ["Si", 0.3332, 0.5001, 0.5415], ["Si", 0.4996, 0.8327, 0.5413], ["Si", 0.4994, 0.3334, 0.5421], ["Si", 0.666, 0.6664, 0.5417], ["Si", 0.8327, 0.0002, 0.5421], ["Si", 0.6665, 0.1662, 0.5418], ["Si", 0.8329, 0.5001, 0.5423], ["Si", 0.9995, 0.833, 0.5424], ["Si", 0.9999, 0.334, 0.5417], ["C", 0.1667, 0.5, 0.5281], ["C", 0.3333, 0.8333, 0.5281], ["C", 0.1667, 1.0, 0.5281], ["C", 0.3333, 0.3333, 0.5281], ["C", 0.5, 0.6667, 0.5281], ["C", 0.5, 0.1667, 0.5281], ["C", 0.6667, 0.5, 0.5281], ["C", 0.8333, 0.8333, 0.5281], ["C", 0.6667, 1.0, 0.5281], ["C", 0.8333, 0.3333, 0.5281], ["C", 0.0, 0.6667, 0.5281], ["C", 0.0, 0.1667, 0.5281], ["Si", 0.1667, 0.5, 0.4869], ["Si", 0.3333, 0.8333, 0.4869], ["Si", 0.1667, 1.0, 0.4869], ["Si", 0.3333, 0.3333, 0.4869], ["Si", 0.5, 0.6667, 0.4869], ["Si", 0.5, 0.1667, 0.4869], ["Si", 0.6667, 0.5, 0.4869], ["Si", 0.8333, 0.8333, 0.4869], ["Si", 0.6667, 1.0, 0.4869], ["Si", 0.8333, 0.3333, 0.4869], ["Si", 0.0, 0.6667, 0.4869], ["Si", 0.0, 0.1667, 0.4869], ["C", 0.1667, 0.6667, 0.4731], ["C", 0.3333, 0.0, 0.4731], ["C", 0.1667, 0.1667, 0.4731], ["C", 0.3333, 0.5, 0.4731], ["C", 0.5, 0.8333, 0.4731], ["C", 0.5, 0.3333, 0.4731], ["C", 0.6667, 0.6667, 0.4731], ["C", 0.8333, 0.0, 0.4731], ["C", 0.6667, 0.1667, 0.4731], ["C", 0.8333, 0.5, 0.4731], ["C", 0.0, 0.8333, 0.4731], ["C", 0.0, 0.3333, 0.4731], ["Si", 0.1667, 0.6667, 0.432], ["Si", 0.3333, 0.0, 0.432], ["Si", 0.1667, 0.1667, 0.432], ["Si", 0.3333, 0.5, 0.432], ["Si", 0.5, 0.8333, 0.432], ["Si", 0.5, 0.3333, 0.432], ["Si", 0.6667, 0.6667, 0.432], ["Si", 0.8333, 0.0, 0.432], ["Si", 0.6667, 0.1667, 0.432], ["Si", 0.8333, 0.5, 0.432], ["Si", 0.0, 0.8333, 0.432], ["Si", 0.0, 0.3333, 0.432], ["C", 1.0, 0.5, 0.4185], ["C", 0.1667, 0.8333, 0.4185], ["C", 0.0, 0.0, 0.4185], ["C", 0.1667, 0.3333, 0.4185], ["C", 0.3333, 0.6667, 0.4185], ["C", 0.3333, 0.1667, 0.4185], ["C", 0.5, 0.5, 0.4185], ["C", 0.6667, 0.8333, 0.4185], ["C", 0.5, 1.0, 0.4185], ["C", 0.6667, 0.3333, 0.4185], ["C", 0.8333, 0.6667, 0.4185], ["C", 0.8333, 0.1667, 0.4185], ["Si", 1.0, 0.5, 0.3773], ["Si", 0.1667, 0.8333, 0.3773], ["Si", 0.0, 0.0, 0.3773], ["Si", 0.1667, 0.3333, 0.3773], ["Si", 0.3333, 0.6667, 0.3773], ["Si", 0.3333, 0.1667, 0.3773], ["Si", 0.5, 0.5, 0.3773], ["Si", 0.6667, 0.8333, 0.3773], ["Si", 0.5, 1.0, 0.3773], ["Si", 0.6667, 0.3333, 0.3773], ["Si", 0.8333, 0.6667, 0.3773], ["Si", 0.8333, 0.1667, 0.3773], ["C", 0.1667, 0.6667, 0.3635], ["C", 0.3333, 0.0, 0.3635], ["C", 0.1667, 0.1667, 0.3635], ["C", 0.3333, 0.5, 0.3635], ["C", 0.5, 0.8333, 0.3635], ["C", 0.5, 0.3333, 0.3635], ["C", 0.6667, 0.6667, 0.3635], ["C", 0.8333, 0.0, 0.3635], ["C", 0.6667, 0.1667, 0.3635], ["C", 0.8333, 0.5, 0.3635], ["C", 0.0, 0.8333, 0.3635], ["C", 0.0, 0.3333, 0.3635], ["H", 0.1667, 0.6667, 0.3402], ["H", 0.3333, 0.0, 0.3402], ["H", 0.1667, 0.1667, 0.3402], ["H", 0.3333, 0.5, 0.3402], ["H", 0.5, 0.8333, 0.3402], ["H", 0.5, 0.3333, 0.3402], ["H", 0.6667, 0.6667, 0.3402], ["H", 0.8333, 0.0, 0.3402], ["H", 0.6667, 0.1667, 0.3402], ["H", 0.8333, 0.5, 0.3402], ["H", 0.0, 0.8333, 0.3402], ["H", 0.0, 0.3333, 0.3402], ["Si", 0.0052, 0.5085, 0.9987], ["Si", 0.1726, 0.8378, 0.0003], ["Si", 0.0029, 0.0036, 0.0007], ["Si", 0.1662, 0.3332, 0.9991], ["Si", 0.334, 0.6709, 0.0009], ["Si", 0.3336, 0.1698, 0.0004], ["Si", 0.5024, 0.5051, 0.9998], ["Si", 0.6676, 0.8365, 0.0002], ["Si", 0.5055, 0.0097, 0.9994], ["Si", 0.671, 0.3391, 0.9993], ["Si", 0.8349, 0.6713, 0.9998], ["Si", 0.8347, 0.1716, 0.9999], ["C", 0.1691, 0.6702, 0.0143], ["C", 0.337, 0.005, 0.0136], ["C", 0.1682, 0.17, 0.0147], ["C", 0.3336, 0.5022, 0.0131], ["C", 0.5012, 0.8387, 0.0133], ["C", 0.5025, 0.3377, 0.0126], ["C", 0.6677, 0.6704, 0.0141], ["C", 0.8344, 0.0033, 0.0131], ["C", 0.67, 0.1728, 0.0142], ["C", 0.8371, 0.5044, 0.0132], ["C", 0.0038, 0.8367, 0.0134], ["C", 0.0021, 0.3387, 0.0125], ["Si", 0.1668, 0.6669, 0.055], ["Si", 0.334, 0.0008, 0.0547], ["Si", 0.1669, 0.1673, 0.055], ["Si", 0.3332, 0.5001, 0.0545], ["Si", 0.5001, 0.8344, 0.0546], ["Si", 0.5006, 0.3342, 0.0544], ["Si", 0.6667, 0.6672, 0.0548], ["Si", 0.8333, 0.0005, 0.0546], ["Si", 0.6673, 0.1679, 0.0548], ["Si", 0.8341, 0.5004, 0.0544], ["Si", 0.0008, 0.8338, 0.0546], ["Si", 0.0003, 0.3345, 0.0542], ["C", 0.1667, 0.5, 0.0684], ["C", 0.3333, 0.8333, 0.0684], ["C", 0.1667, 1.0, 0.0684], ["C", 0.3333, 0.3333, 0.0684], ["C", 0.5, 0.6667, 0.0684], ["C", 0.5, 0.1667, 0.0684], ["C", 0.6667, 0.5, 0.0684], ["C", 0.8333, 0.8333, 0.0684], ["C", 0.6667, 1.0, 0.0684], ["C", 0.8333, 0.3333, 0.0684], ["C", 0.0, 0.6667, 0.0684], ["C", 0.0, 0.1667, 0.0684], ["Si", 0.1667, 0.5, 0.1096], ["Si", 0.3333, 0.8333, 0.1096], ["Si", 0.1667, 1.0, 0.1096], ["Si", 0.3333, 0.3333, 0.1096], ["Si", 0.5, 0.6667, 0.1096], ["Si", 0.5, 0.1667, 0.1096], ["Si", 0.6667, 0.5, 0.1096], ["Si", 0.8333, 0.8333, 0.1096], ["Si", 0.6667, 1.0, 0.1096], ["Si", 0.8333, 0.3333, 0.1096], ["Si", 0.0, 0.6667, 0.1096], ["Si", 0.0, 0.1667, 0.1096], ["C", 0.1667, 0.6667, 0.1233], ["C", 0.3333, 0.0, 0.1233], ["C", 0.1667, 0.1667, 0.1233], ["C", 0.3333, 0.5, 0.1233], ["C", 0.5, 0.8333, 0.1233], ["C", 0.5, 0.3333, 0.1233], ["C", 0.6667, 0.6667, 0.1233], ["C", 0.8333, 0.0, 0.1233], ["C", 0.6667, 0.1667, 0.1233], ["C", 0.8333, 0.5, 0.1233], ["C", 0.0, 0.8333, 0.1233], ["C", 0.0, 0.3333, 0.1233], ["Si", 0.1667, 0.6667, 0.1644], ["Si", 0.3333, 0.0, 0.1644], ["Si", 0.1667, 0.1667, 0.1644], ["Si", 0.3333, 0.5, 0.1644], ["Si", 0.5, 0.8333, 0.1644], ["Si", 0.5, 0.3333, 0.1644], ["Si", 0.6667, 0.6667, 0.1644], ["Si", 0.8333, 0.0, 0.1644], ["Si", 0.6667, 0.1667, 0.1644], ["Si", 0.8333, 0.5, 0.1644], ["Si", 0.0, 0.8333, 0.1644], ["Si", 0.0, 0.3333, 0.1644], ["C", 1.0, 0.5, 0.178], ["C", 0.1667, 0.8333, 0.178], ["C", 0.0, 0.0, 0.178], ["C", 0.1667, 0.3333, 0.178], ["C", 0.3333, 0.6667, 0.178], ["C", 0.3333, 0.1667, 0.178], ["C", 0.5, 0.5, 0.178], ["C", 0.6667, 0.8333, 0.178], ["C", 0.5, 1.0, 0.178], ["C", 0.6667, 0.3333, 0.178], ["C", 0.8333, 0.6667, 0.178], ["C", 0.8333, 0.1667, 0.178], ["Si", 1.0, 0.5, 0.2192], ["Si", 0.1667, 0.8333, 0.2192], ["Si", 0.0, 0.0, 0.2192], ["Si", 0.1667, 0.3333, 0.2192], ["Si", 0.3333, 0.6667, 0.2192], ["Si", 0.3333, 0.1667, 0.2192], ["Si", 0.5, 0.5, 0.2192], ["Si", 0.6667, 0.8333, 0.2192], ["Si", 0.5, 1.0, 0.2192], ["Si", 0.6667, 0.3333, 0.2192], ["Si", 0.8333, 0.6667, 0.2192], ["Si", 0.8333, 0.1667, 0.2192], ["C", 0.1667, 0.6667, 0.2329], ["C", 0.3333, 0.0, 0.2329], ["C", 0.1667, 0.1667, 0.2329], ["C", 0.3333, 0.5, 0.2329], ["C", 0.5, 0.8333, 0.2329], ["C", 0.5, 0.3333, 0.2329], ["C", 0.6667, 0.6667, 0.2329], ["C", 0.8333, 0.0, 0.2329], ["C", 0.6667, 0.1667, 0.2329], ["C", 0.8333, 0.5, 0.2329], ["C", 0.0, 0.8333, 0.2329], ["C", 0.0, 0.3333, 0.2329], ["H", 0.1667, 0.6667, 0.2562], ["H", 0.3333, 0.0, 0.2562], ["H", 0.1667, 0.1667, 0.2562], ["H", 0.3333, 0.5, 0.2562], ["H", 0.5, 0.8333, 0.2562], ["H", 0.5, 0.3333, 0.2562], ["H", 0.6667, 0.6667, 0.2562], ["H", 0.8333, 0.0, 0.2562], ["H", 0.6667, 0.1667, 0.2562], ["H", 0.8333, 0.5, 0.2562], ["H", 0.0, 0.8333, 0.2562], ["H", 0.0, 0.3333, 0.2562], ["O", 0.1363, 0.0589, 0.691], ["Ti", 0.1641, 0.6889, 0.9391], ["O", 0.5541, 0.5718, 0.8242], ["O", 0.0146, 0.6632, 0.6891], ["Ti", 0.8632, 0.3589, 0.8776], ["O", 0.7901, 0.3432, 0.9141], ["O", 0.5021, 0.5213, 0.9637], ["Ti", 0.9467, 0.8629, 0.7701], ["O", 0.6455, 0.8162, 0.6318], ["O", 0.802, 0.6668, 0.6329], ["O", 0.6065, 0.1685, 0.7119], ["O", 0.2196, 0.2957, 0.7431], ["Tb", 0.4923, 0.4544, 0.7176], ["O", 0.3366, 0.6726, 0.964], ["Ti", 0.7851, 0.2677, 0.8096], ["O", 0.3703, 0.1949, 0.7211], ["O", 0.4257, 0.0784, 0.673], ["Ti", 0.1824, 0.4021, 0.8935], ["O", 0.3125, 0.4989, 0.8627], ["O", 0.3109, 0.3549, 0.6826], ["O", 0.493, 0.6753, 0.9078], ["O", 0.0135, 0.0149, 0.9654], ["Ti", 0.8067, 0.0483, 0.7754], ["Ti", 0.3458, 0.7075, 0.8766], ["O", 0.5261, 0.0368, 0.9643], ["O", 0.7657, 0.12, 0.7464], ["O", 0.9953, 0.0704, 0.7648], ["Ti", 0.9664, 0.3366, 0.6607], ["O", 0.6528, 0.3042, 0.6314], ["O", 0.3865, 0.9722, 0.8018], ["O", 0.9349, 0.233, 0.7947], ["Ti", 0.0173, 0.8598, 0.8983], ["O", 0.5953, 0.4775, 0.8973], ["O", 0.1623, 0.4705, 0.7726], ["O", 0.5035, 0.5701, 0.7583], ["O", 0.8267, 0.3569, 0.6801], ["Ti", 0.4601, 0.9751, 0.703], ["O", 0.9287, 0.4744, 0.8061], ["O", 0.8192, 0.76, 0.9011], ["O", 0.9195, 0.4558, 0.7393], ["O", 0.1643, 0.9724, 0.7578], ["Tb", 0.793, 0.5466, 0.9279], ["O", 0.1946, 0.5614, 0.908], ["O", 0.4781, 0.0153, 0.8564], ["O", 0.5255, 0.7999, 0.8572], ["O", 0.4653, 0.7627, 0.7982], ["O", 0.9689, 0.1913, 0.6819], ["Ti", 0.3348, 0.1888, 0.6721], ["Ti", 0.4959, 0.8282, 0.6562], ["O", 0.4922, 0.6489, 0.6762], ["Ti", 0.1257, 0.2867, 0.7771], ["O", 0.2517, 0.7224, 0.8472], ["Ti", 0.1912, 0.1205, 0.7305], ["Ti", 0.1675, 0.1567, 0.9451], ["O", 0.0031, 0.0155, 0.6319], ["O", 0.3184, 0.1766, 0.6329], ["O", 0.2807, 0.322, 0.9129], ["O", 0.0049, 0.3019, 0.8793], ["Ti", 0.8558, 0.587, 0.7146], ["O", 0.6783, 0.3409, 0.9634], ["Ti", 0.3167, 0.4897, 0.6578], ["Tb", 0.6354, 0.6816, 0.8738], ["O", 0.3874, 0.9011, 0.7392], ["Ti", 0.7241, 0.2862, 0.7412], ["O", 0.1543, 0.8064, 0.6333], ["Ti", 0.9692, 0.031, 0.6697], ["Ti", 0.376, 0.416, 0.8337], ["O", 0.8114, 0.8652, 0.6778], ["Ti", 0.4764, 0.0167, 0.8948], ["Ti", 0.4985, 0.9177, 0.8241], ["O", 0.0282, 0.5374, 0.9629], ["O", 0.4885, 0.5102, 0.6323], ["O", 0.2499, 0.3097, 0.806], ["O", 0.6497, 0.8248, 0.9643], ["O", 0.1559, 0.502, 0.6745], ["O", 0.8514, 0.1978, 0.632], ["O", 0.5347, 0.344, 0.6775], ["O", 0.142, 0.7186, 0.7818], ["O", 0.3189, 0.1654, 0.9648], ["Ti", 0.6852, 0.1788, 0.9426], ["O", 0.6774, 0.4273, 0.7323], ["O", 0.1925, 0.8302, 0.965], ["Ti", 0.6295, 0.2521, 0.6696], ["O", 0.159, 0.3133, 0.9638], ["O", 0.6742, 0.2693, 0.78], ["O", 0.7399, 0.2675, 0.8471], ["O", 0.5099, 0.9725, 0.6311], ["O", 0.8248, 0.1754, 0.9641], ["Ti", 0.0331, 0.5284, 0.7723], ["Ti", 0.5708, 0.6828, 0.788], ["O", 0.595, 0.9444, 0.6866], ["O", 0.7157, 0.6044, 0.6933], ["O", 0.463, 0.1703, 0.9096], ["O", 0.1712, 0.3526, 0.6313], ["O", 0.3359, 0.8312, 0.906], ["O", 0.9523, 0.7989, 0.8036], ["O", 0.8275, 0.6704, 0.9652], ["O", 0.395, 0.2894, 0.8558], ["O", 0.0095, 0.5077, 0.6327], ["O", 0.6471, 0.0587, 0.9105], ["Tb", 0.0418, 0.6953, 0.8334], ["O", 0.922, 0.5389, 0.8687], ["Ti", 0.4977, 0.6742, 0.9465], ["Ti", 0.4318, 0.3072, 0.895], ["Ti", 0.2834, 0.8979, 0.7698], ["O", 0.0559, 0.8623, 0.8619], ["O", 0.6814, 0.0428, 0.8084], ["O", 0.3329, 0.6653, 0.6316], ["O", 0.9044, 0.7234, 0.742], ["Ti", 0.6857, 0.6877, 0.6604], ["O", 0.0341, 0.7092, 0.9176], ["Ti", 0.1421, 0.6745, 0.662], ["O", 0.1208, 0.0437, 0.9121], ["O", 0.3267, 0.8012, 0.6789], ["O", 0.7509, 0.8438, 0.7758]]}, "structure_after_r2scan": {"lattice_angstrom": [[9.228, 5.328, 0.0], [-9.228, 5.328, 0.0], [0.0, 0.0, 45.945]], "sites_fractional": [["Si", 0.9998, 0.4993, 0.5967], ["Si", 0.1631, 0.8271, 0.598], ["Si", 0.9989, 0.9998, 0.5964], ["Si", 0.1653, 0.3337, 0.5957], ["Si", 0.3309, 0.6634, 0.5952], ["Si", 0.3303, 0.1661, 0.597], ["Si", 0.4969, 0.4989, 0.5966], ["Si", 0.6625, 0.8289, 0.5957], ["Si", 0.5006, 0.9946, 0.5963], ["Si", 0.6629, 0.3267, 0.5964], ["Si", 0.8268, 0.664, 0.5972], ["Si", 0.8344, 0.1697, 0.5965], ["C", 0.1651, 0.6648, 0.5825], ["C", 0.3316, 0.9976, 0.5848], ["C", 0.165, 0.1658, 0.5828], ["C", 0.3318, 0.4982, 0.5821], ["C", 0.4976, 0.8293, 0.5818], ["C", 0.4981, 0.3317, 0.5835], ["C", 0.6637, 0.6643, 0.5823], ["C", 0.8309, 0.9989, 0.5837], ["C", 0.6651, 0.1628, 0.5825], ["C", 0.8308, 0.4979, 0.5841], ["C", 0.9978, 0.8309, 0.5841], ["C", 0.9995, 0.3338, 0.5822], ["Si", 0.1663, 0.6662, 0.5417], ["Si", 0.3329, 0.9994, 0.5425], ["Si", 0.1665, 0.1666, 0.5417], ["Si", 0.3331, 0.4998, 0.5414], ["Si", 0.4996, 0.8324, 0.5412], ["Si", 0.4995, 0.3331, 0.542], ["Si", 0.666, 0.6661, 0.5416], ["Si", 0.8327, 0.9998, 0.542], ["Si", 0.6664, 0.1657, 0.5417], ["Si", 0.8329, 0.4997, 0.5423], ["Si", 0.9996, 0.8327, 0.5423], ["Si", 1.0, 0.3337, 0.5415], ["C", 0.1667, 0.5, 0.5281], ["C", 0.3333, 0.8333, 0.5281], ["C", 0.1667, 1.0, 0.5281], ["C", 0.3333, 0.3333, 0.5281], ["C", 0.5, 0.6667, 0.5281], ["C", 0.5, 0.1667, 0.5281], ["C", 0.6667, 0.5, 0.5281], ["C", 0.8333, 0.8333, 0.5281], ["C", 0.6667, 1.0, 0.5281], ["C", 0.8333, 0.3333, 0.5281], ["C", 0.0, 0.6667, 0.5281], ["C", 0.0, 0.1667, 0.5281], ["Si", 0.1667, 0.5, 0.4869], ["Si", 0.3333, 0.8333, 0.4869], ["Si", 0.1667, 1.0, 0.4869], ["Si", 0.3333, 0.3333, 0.4869], ["Si", 0.5, 0.6667, 0.4869], ["Si", 0.5, 0.1667, 0.4869], ["Si", 0.6667, 0.5, 0.4869], ["Si", 0.8333, 0.8333, 0.4869], ["Si", 0.6667, 1.0, 0.4869], ["Si", 0.8333, 0.3333, 0.4869], ["Si", 0.0, 0.6667, 0.4869], ["Si", 0.0, 0.1667, 0.4869], ["C", 0.1667, 0.6667, 0.4731], ["C", 0.3333, 0.0, 0.4731], ["C", 0.1667, 0.1667, 0.4731], ["C", 0.3333, 0.5, 0.4731], ["C", 0.5, 0.8333, 0.4731], ["C", 0.5, 0.3333, 0.4731], ["C", 0.6667, 0.6667, 0.4731], ["C", 0.8333, 0.0, 0.4731], ["C", 0.6667, 0.1667, 0.4731], ["C", 0.8333, 0.5, 0.4731], ["C", 0.0, 0.8333, 0.4731], ["C", 0.0, 0.3333, 0.4731], ["Si", 0.1667, 0.6667, 0.432], ["Si", 0.3333, 0.0, 0.432], ["Si", 0.1667, 0.1667, 0.432], ["Si", 0.3333, 0.5, 0.432], ["Si", 0.5, 0.8333, 0.432], ["Si", 0.5, 0.3333, 0.432], ["Si", 0.6667, 0.6667, 0.432], ["Si", 0.8333, 0.0, 0.432], ["Si", 0.6667, 0.1667, 0.432], ["Si", 0.8333, 0.5, 0.432], ["Si", 0.0, 0.8333, 0.432], ["Si", 0.0, 0.3333, 0.432], ["C", 1.0, 0.5, 0.4185], ["C", 0.1667, 0.8333, 0.4185], ["C", 0.0, 0.0, 0.4185], ["C", 0.1667, 0.3333, 0.4185], ["C", 0.3333, 0.6667, 0.4185], ["C", 0.3333, 0.1667, 0.4185], ["C", 0.5, 0.5, 0.4185], ["C", 0.6667, 0.8333, 0.4185], ["C", 0.5, 1.0, 0.4185], ["C", 0.6667, 0.3333, 0.4185], ["C", 0.8333, 0.6667, 0.4185], ["C", 0.8333, 0.1667, 0.4185], ["Si", 1.0, 0.5, 0.3773], ["Si", 0.1667, 0.8333, 0.3773], ["Si", 0.0, 0.0, 0.3773], ["Si", 0.1667, 0.3333, 0.3773], ["Si", 0.3333, 0.6667, 0.3773], ["Si", 0.3333, 0.1667, 0.3773], ["Si", 0.5, 0.5, 0.3773], ["Si", 0.6667, 0.8333, 0.3773], ["Si", 0.5, 1.0, 0.3773], ["Si", 0.6667, 0.3333, 0.3773], ["Si", 0.8333, 0.6667, 0.3773], ["Si", 0.8333, 0.1667, 0.3773], ["C", 0.1667, 0.6667, 0.3635], ["C", 0.3333, 0.0, 0.3635], ["C", 0.1667, 0.1667, 0.3635], ["C", 0.3333, 0.5, 0.3635], ["C", 0.5, 0.8333, 0.3635], ["C", 0.5, 0.3333, 0.3635], ["C", 0.6667, 0.6667, 0.3635], ["C", 0.8333, 0.0, 0.3635], ["C", 0.6667, 0.1667, 0.3635], ["C", 0.8333, 0.5, 0.3635], ["C", 0.0, 0.8333, 0.3635], ["C", 0.0, 0.3333, 0.3635], ["H", 0.1667, 0.6667, 0.3402], ["H", 0.3333, 0.0, 0.3402], ["H", 0.1667, 0.1667, 0.3402], ["H", 0.3333, 0.5, 0.3402], ["H", 0.5, 0.8333, 0.3402], ["H", 0.5, 0.3333, 0.3402], ["H", 0.6667, 0.6667, 0.3402], ["H", 0.8333, 0.0, 0.3402], ["H", 0.6667, 0.1667, 0.3402], ["H", 0.8333, 0.5, 0.3402], ["H", 0.0, 0.8333, 0.3402], ["H", 0.0, 0.3333, 0.3402], ["Si", 0.0037, 0.5054, 0.9991], ["Si", 0.1719, 0.8352, 0.0004], ["Si", 0.0014, 0.0001, 0.0009], ["Si", 0.1654, 0.3298, 0.9989], ["Si", 0.3337, 0.6682, 0.0011], ["Si", 0.3327, 0.1667, 0.0006], ["Si", 0.5017, 0.5027, 0.0001], ["Si", 0.6663, 0.8334, 0.0003], ["Si", 0.5047, 0.0066, 0.9996], ["Si", 0.6706, 0.3363, 0.9993], ["Si", 0.8339, 0.6686, 0.9997], ["Si", 0.8341, 0.1687, 0.0001], ["C", 0.1685, 0.6678, 0.0142], ["C", 0.3365, 0.0025, 0.0135], ["C", 0.1673, 0.1673, 0.0146], ["C", 0.3326, 0.4995, 0.013], ["C", 0.5006, 0.8363, 0.0133], ["C", 0.5019, 0.3352, 0.0124], ["C", 0.6674, 0.6682, 0.0141], ["C", 0.8335, 0.0007, 0.013], ["C", 0.6695, 0.1704, 0.0142], ["C", 0.836, 0.5021, 0.0131], ["C", 0.003, 0.8339, 0.0133], ["C", 0.0018, 0.3363, 0.0123], ["Si", 0.1666, 0.6665, 0.055], ["Si", 0.3338, 0.0003, 0.0547], ["Si", 0.1668, 0.1669, 0.055], ["Si", 0.3328, 0.4994, 0.0545], ["Si", 0.5, 0.834, 0.0547], ["Si", 0.5005, 0.3337, 0.0544], ["Si", 0.6666, 0.6668, 0.0548], ["Si", 0.833, 0.9999, 0.0546], ["Si", 0.6671, 0.1675, 0.0548], ["Si", 0.8339, 0.5, 0.0544], ["Si", 0.0007, 0.8333, 0.0546], ["Si", 0.0003, 0.3341, 0.0542], ["C", 0.1667, 0.5, 0.0684], ["C", 0.3333, 0.8333, 0.0684], ["C", 0.1667, 1.0, 0.0684], ["C", 0.3333, 0.3333, 0.0684], ["C", 0.5, 0.6667, 0.0684], ["C", 0.5, 0.1667, 0.0684], ["C", 0.6667, 0.5, 0.0684], ["C", 0.8333, 0.8333, 0.0684], ["C", 0.6667, 1.0, 0.0684], ["C", 0.8333, 0.3333, 0.0684], ["C", 0.0, 0.6667, 0.0684], ["C", 0.0, 0.1667, 0.0684], ["Si", 0.1667, 0.5, 0.1096], ["Si", 0.3333, 0.8333, 0.1096], ["Si", 0.1667, 1.0, 0.1096], ["Si", 0.3333, 0.3333, 0.1096], ["Si", 0.5, 0.6667, 0.1096], ["Si", 0.5, 0.1667, 0.1096], ["Si", 0.6667, 0.5, 0.1096], ["Si", 0.8333, 0.8333, 0.1096], ["Si", 0.6667, 1.0, 0.1096], ["Si", 0.8333, 0.3333, 0.1096], ["Si", 0.0, 0.6667, 0.1096], ["Si", 0.0, 0.1667, 0.1096], ["C", 0.1667, 0.6667, 0.1233], ["C", 0.3333, 0.0, 0.1233], ["C", 0.1667, 0.1667, 0.1233], ["C", 0.3333, 0.5, 0.1233], ["C", 0.5, 0.8333, 0.1233], ["C", 0.5, 0.3333, 0.1233], ["C", 0.6667, 0.6667, 0.1233], ["C", 0.8333, 0.0, 0.1233], ["C", 0.6667, 0.1667, 0.1233], ["C", 0.8333, 0.5, 0.1233], ["C", 0.0, 0.8333, 0.1233], ["C", 0.0, 0.3333, 0.1233], ["Si", 0.1667, 0.6667, 0.1644], ["Si", 0.3333, 0.0, 0.1644], ["Si", 0.1667, 0.1667, 0.1644], ["Si", 0.3333, 0.5, 0.1644], ["Si", 0.5, 0.8333, 0.1644], ["Si", 0.5, 0.3333, 0.1644], ["Si", 0.6667, 0.6667, 0.1644], ["Si", 0.8333, 0.0, 0.1644], ["Si", 0.6667, 0.1667, 0.1644], ["Si", 0.8333, 0.5, 0.1644], ["Si", 0.0, 0.8333, 0.1644], ["Si", 0.0, 0.3333, 0.1644], ["C", 1.0, 0.5, 0.178], ["C", 0.1667, 0.8333, 0.178], ["C", 0.0, 0.0, 0.178], ["C", 0.1667, 0.3333, 0.178], ["C", 0.3333, 0.6667, 0.178], ["C", 0.3333, 0.1667, 0.178], ["C", 0.5, 0.5, 0.178], ["C", 0.6667, 0.8333, 0.178], ["C", 0.5, 1.0, 0.178], ["C", 0.6667, 0.3333, 0.178], ["C", 0.8333, 0.6667, 0.178], ["C", 0.8333, 0.1667, 0.178], ["Si", 1.0, 0.5, 0.2192], ["Si", 0.1667, 0.8333, 0.2192], ["Si", 0.0, 0.0, 0.2192], ["Si", 0.1667, 0.3333, 0.2192], ["Si", 0.3333, 0.6667, 0.2192], ["Si", 0.3333, 0.1667, 0.2192], ["Si", 0.5, 0.5, 0.2192], ["Si", 0.6667, 0.8333, 0.2192], ["Si", 0.5, 1.0, 0.2192], ["Si", 0.6667, 0.3333, 0.2192], ["Si", 0.8333, 0.6667, 0.2192], ["Si", 0.8333, 0.1667, 0.2192], ["C", 0.1667, 0.6667, 0.2329], ["C", 0.3333, 0.0, 0.2329], ["C", 0.1667, 0.1667, 0.2329], ["C", 0.3333, 0.5, 0.2329], ["C", 0.5, 0.8333, 0.2329], ["C", 0.5, 0.3333, 0.2329], ["C", 0.6667, 0.6667, 0.2329], ["C", 0.8333, 0.0, 0.2329], ["C", 0.6667, 0.1667, 0.2329], ["C", 0.8333, 0.5, 0.2329], ["C", 0.0, 0.8333, 0.2329], ["C", 0.0, 0.3333, 0.2329], ["H", 0.1667, 0.6667, 0.2562], ["H", 0.3333, 0.0, 0.2562], ["H", 0.1667, 0.1667, 0.2562], ["H", 0.3333, 0.5, 0.2562], ["H", 0.5, 0.8333, 0.2562], ["H", 0.5, 0.3333, 0.2562], ["H", 0.6667, 0.6667, 0.2562], ["H", 0.8333, 0.0, 0.2562], ["H", 0.6667, 0.1667, 0.2562], ["H", 0.8333, 0.5, 0.2562], ["H", 0.0, 0.8333, 0.2562], ["H", 0.0, 0.3333, 0.2562], ["O", 0.141, 0.0486, 0.6906], ["Ti", 0.1672, 0.6829, 0.9403], ["O", 0.5377, 0.5449, 0.8244], ["O", 0.0141, 0.6506, 0.6891], ["Ti", 0.8649, 0.3412, 0.8781], ["O", 0.7919, 0.3329, 0.9141], ["O", 0.4996, 0.5178, 0.9639], ["Ti", 0.9294, 0.8363, 0.7722], ["O", 0.6455, 0.8126, 0.6318], ["O", 0.8027, 0.6634, 0.6326], ["O", 0.6068, 0.1562, 0.7121], ["O", 0.1736, 0.2485, 0.7448], ["Tb", 0.5001, 0.454, 0.7161], ["O", 0.3353, 0.6679, 0.9641], ["Ti", 0.7681, 0.2467, 0.8106], ["O", 0.3752, 0.1995, 0.7232], ["O", 0.4221, 0.0687, 0.6743], ["Ti", 0.1811, 0.387, 0.8951], ["O", 0.3045, 0.4788, 0.8631], ["O", 0.3115, 0.3479, 0.6827], ["O", 0.4945, 0.6606, 0.9074], ["O", 0.01, 0.0073, 0.9655], ["Ti", 0.7823, 0.0173, 0.7794], ["Ti", 0.35, 0.6913, 0.8779], ["O", 0.5251, 0.0306, 0.9643], ["O", 0.7557, 0.0986, 0.7498], ["O", 0.9707, 0.0352, 0.7739], ["Ti", 0.9691, 0.3298, 0.66], ["O", 0.6532, 0.3001, 0.6313], ["O", 0.3592, 0.9432, 0.8037], ["O", 0.9156, 0.2063, 0.7984], ["Ti", 0.0258, 0.8517, 0.8973], ["O", 0.5985, 0.4638, 0.8986], ["O", 0.148, 0.4376, 0.7765], ["O", 0.482, 0.541, 0.7588], ["O", 0.8266, 0.3466, 0.6797], ["Ti", 0.4576, 0.9617, 0.7032], ["O", 0.9197, 0.453, 0.8062], ["O", 0.8276, 0.7475, 0.8979], ["O", 0.9142, 0.4315, 0.7398], ["O", 0.1529, 0.9542, 0.7581], ["Tb", 0.8015, 0.5395, 0.9285], ["O", 0.1971, 0.5483, 0.9092], ["O", 0.4774, 0.0032, 0.857], ["O", 0.5254, 0.7838, 0.858], ["O", 0.4505, 0.7396, 0.7984], ["O", 0.9747, 0.1848, 0.681], ["Ti", 0.337, 0.1833, 0.6716], ["Ti", 0.4959, 0.8239, 0.6552], ["O", 0.4932, 0.6419, 0.6763], ["Ti", 0.1017, 0.2486, 0.7809], ["O", 0.2669, 0.7165, 0.8466], ["Ti", 0.1939, 0.1038, 0.7304], ["Ti", 0.1639, 0.1466, 0.9456], ["O", 0.0038, 0.0103, 0.6319], ["O", 0.3204, 0.1731, 0.6329], ["O", 0.2843, 0.3114, 0.9137], ["O", 0.0033, 0.2803, 0.8812], ["Ti", 0.8543, 0.5727, 0.7142], ["O", 0.6799, 0.3357, 0.9633], ["Ti", 0.3177, 0.4831, 0.6577], ["Tb", 0.635, 0.6614, 0.873], ["O", 0.3842, 0.8934, 0.7399], ["Ti", 0.7169, 0.2692, 0.7422], ["O", 0.1539, 0.8018, 0.6334], ["Ti", 0.9727, 0.0229, 0.6697], ["Ti", 0.3637, 0.3877, 0.8351], ["O", 0.8123, 0.8581, 0.6778], ["Ti", 0.4807, 0.0045, 0.8955], ["Ti", 0.4723, 0.8878, 0.8258], ["O", 0.0242, 0.5318, 0.9628], ["O", 0.4889, 0.5071, 0.6322], ["O", 0.2345, 0.2737, 0.8085], ["O", 0.6463, 0.819, 0.9643], ["O", 0.1579, 0.4964, 0.6743], ["O", 0.8505, 0.1945, 0.6318], ["O", 0.536, 0.3338, 0.6772], ["O", 0.1351, 0.6952, 0.7805], ["O", 0.3174, 0.1593, 0.9648], ["Ti", 0.684, 0.1711, 0.943], ["O", 0.6784, 0.4158, 0.7317], ["O", 0.1926, 0.8262, 0.965], ["Ti", 0.6312, 0.2415, 0.6689], ["O", 0.1582, 0.3069, 0.9635], ["O", 0.6592, 0.2519, 0.7805], ["O", 0.7339, 0.254, 0.8484], ["O", 0.5113, 0.9722, 0.6314], ["O", 0.825, 0.1705, 0.9642], ["Ti", 0.0255, 0.5025, 0.7729], ["Ti", 0.5497, 0.6533, 0.7886], ["O", 0.5944, 0.9349, 0.6865], ["O", 0.7193, 0.5965, 0.6926], ["O", 0.4681, 0.1567, 0.9113], ["O", 0.1703, 0.348, 0.6313], ["O", 0.3414, 0.8174, 0.9066], ["O", 0.9376, 0.7666, 0.8049], ["O", 0.827, 0.667, 0.965], ["O", 0.3979, 0.2737, 0.8579], ["O", 0.0109, 0.5032, 0.6326], ["O", 0.6516, 0.049, 0.9106], ["Tb", 0.0516, 0.6805, 0.833], ["O", 0.9387, 0.5223, 0.8684], ["Ti", 0.4966, 0.6686, 0.9464], ["Ti", 0.4351, 0.2939, 0.8971], ["Ti", 0.2713, 0.8789, 0.7698], ["O", 0.0803, 0.8537, 0.8618], ["O", 0.6583, 0.0211, 0.8099], ["O", 0.3322, 0.6621, 0.6316], ["O", 0.8987, 0.7066, 0.7422], ["Ti", 0.687, 0.6829, 0.6598], ["O", 0.041, 0.7025, 0.9171], ["Ti", 0.1421, 0.6677, 0.6612], ["O", 0.1222, 0.0349, 0.912], ["O", 0.3264, 0.7942, 0.679], ["O", 0.7309, 0.8106, 0.7773]]}, "definitions": "The barrier for holes is the channel's valence edge less the insulator's, and that for electrons is the insulator's conduction edge less the channel's. By our own rule, the glass's valence edge passes over one filled level for every 20 anions, which in oxides usually puts it 0.2 to 0.7 eV under the highest, and with nitrogen can put it further. Its conduction edge passes over up to as many empty levels that are spread over fewer than ten atoms.", "run_times": ["r²SCAN and HSE06 on the channel's crystal in our DFT code (8 atoms): 8 s on 16 vCPUs (Intel Xeon).", "melt, quench and vibrations of the glass with PET-MAD, 6 runs (106 atoms): 2,047 to 2,187 s each on 4 vCPUs (AMD EPYC).", "r²SCAN relaxation of the glass in our DFT code, 6 runs (106 atoms): 229 to 1,179 s each on 16 vCPUs (AMD EPYC, Intel Xeon).", "levels of the glass in our DFT code, once with HSE06 and twice with dielectric-dependent PBE0, 6 runs (106 atoms): 291 to 486 s each on 16 vCPUs (AMD EPYC, Intel Xeon).", "melt and quench of the insulator on the channel with PET-MAD, 10 runs (283 atoms): 989 to 1,533 s each on 16 vCPUs (AMD EPYC, Intel Xeon).", "r²SCAN relaxation of the stack in our DFT code, 10 runs (379 atoms): 213 to 399 s each on 16 vCPUs (AMD EPYC, Intel Xeon)."]}